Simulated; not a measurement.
{"formula": "La2Pd4InGe3", "space_group": "P-4m2", "property": "orbital make-up of the electronic states", "method": {"name": "r²SCAN, with Löwdin's projections of the states", "program": "our DFT code", "known_error": "In our tests on 61 crystals, our DFT code and VASP agreed within 0.05 eV on a centre and 1 point on a share nine times in ten, but another choice of orbitals often changes a share by 10 to 60% of itself, and typically moves a centre by 0.1 eV, or by 0.3 for an early metal's d and 0.7 for a metal's p."}, "notes": ["Our DFT code projects the states on free atoms' orbitals, made orthogonal by Löwdin's method, and our own script averages over energy, so counts and shares are approximate.", "A shell's centre is the mean energy of the middle 80% of its filled states, over all its element's atoms, and its marks are the means around their 10% and 90% points. Its count includes its share of the bonds, so a formally empty shell has one too.", "Energies are from the Fermi level, and states are counted down to −12 eV, or −17 for La 5d, In 5s, In 5p, Ge 4s and Ge 4p. A shell may have gaps between its marks, so its centre is a mean and needn't be a level. Weight in a distant band can pull a mark far out, and the centre too.", "Densities of states are of both spins, and are converged to about 5%, except beside narrow peaks and in dips. Those at the Fermi level are averaged over about 0.1 eV, so beside a steep edge they take in its tail.", "The rest of the states lies in shells that aren't named, such as most elements' outer s, or in no orbital, as between the atoms. Most metals' empty p shells aren't projected on, so their neighbours' counts and shares take in part of that weight.", "The d shell of La is wide enough to take in part of the neighbours' states, so its weight in the filled states and at the Fermi level can be too high.", "The f shell of La is empty in the free atom, so its count is mixed in from other states, and its weight in the filled states and at the Fermi level depends much on the projection.", "These states are calculated without spin–orbit coupling, which would split In 5p."], "values": {"filled_shells": {"La 5d": {"electrons_per_atom": 2.0, "centre_eV": -2.4, "lower_mark_eV": -7.1, "upper_mark_eV": -0.3}, "La 4f": {"electrons_per_atom": 0.2, "centre_eV": -1.95, "lower_mark_eV": -4.8, "upper_mark_eV": -0.2}, "Pd 4d": {"electrons_per_atom": 9.2, "centre_eV": -3.49, "lower_mark_eV": -4.8, "upper_mark_eV": -2.0}, "In 5s": {"electrons_per_atom": 1.1, "centre_eV": -5.81, "lower_mark_eV": -8.5, "upper_mark_eV": -1.5}, "In 5p": {"electrons_per_atom": 2.0, "centre_eV": -3.06, "lower_mark_eV": -8.2, "upper_mark_eV": -0.4}, "Ge 4s": {"electrons_per_atom": 1.4, "centre_eV": -8.83, "lower_mark_eV": -9.9, "upper_mark_eV": -3.1}, "Ge 4p": {"electrons_per_atom": 2.8, "centre_eV": -3.02, "lower_mark_eV": -5.3, "upper_mark_eV": -0.5}}, "states_at_the_fermi_level_per_eV_per_atom": 0.55, "mean_states_per_eV_per_atom_in_ranges_from_the_fermi_level": {"−1.5 to 0 eV": 0.55, "−0.3 to 0 eV": 0.5, "0 to 0.3 eV": 0.59, "0 to 1.5 eV": 0.43}, "shares_at_the_fermi_level_percent": {"La 5d": 29, "Ge 4p": 29, "Pd 4d": 22, "In 5p": 8, "La 4f": 3, "Ge 4s": 2, "In 5s": 1, "the rest": 6}, "states_at_the_fermi_level_per_eV_per_atom_of_its_element": {"La 5d": 0.78, "La 4f": 0.09, "Pd 4d": 0.3, "In 5s": 0.061, "In 5p": 0.46, "Ge 4s": 0.038, "Ge 4p": 0.52}}, "structure": {"cell": {"a": 4.36, "c": 10.627}, "sites": [["La", "2g", 0, 0.5, 0.2418], ["Pd", "1a", 0, 0, 0], ["Pd", "1b", 0.5, 0.5, 0], ["Pd", "2g", 0, 0.5, 0.6439], ["In", "1c", 0.5, 0.5, 0.5], ["Ge", "1d", 0, 0, 0.5], ["Ge", "2g", 0, 0.5, 0.8767]], "relaxed_in": "r²SCAN", "starting_structure": "a calculated one from the Alexandria database"}, "ground_state": {"method": "r²SCAN", "program": "our DFT code", "energy_above_hull_meV_per_atom": 13, "magnetic_order": "none"}, "notes_on_the_results": {"notes": ["Within 1.5 eV of the Fermi level the density of states, per eV and atom and averaged over about 0.1 eV, is highest (0.83) at −0.70 eV. It stays above half of that from −1.18 to +0.47 eV. Within 1.5 eV of the Fermi level it is lowest (0.31) at +1.35 eV."]}, "run_times": {"this_property": ["Our DFT code, r²SCAN single point with density of states (10 atoms, 256 k-points, 1,575-point k-mesh for the density of states): 48 s on 16 vCPUs (AMD EPYC)."]}}